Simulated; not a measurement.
{"material": "Zn₀.₀₆₂₅Cd₀.₉₃₇₅Se/AlSb on GaSb(110)", "family": "junctions between semiconductors of different families", "design": {"substrate": "GaSb", "face": "110", "first": "Zn0.0625Cd0.9375Se", "second": "AlSb"}, "junction": "Zn₀.₀₆₂₅Cd₀.₉₃₇₅Se/AlSb on GaSb(110)", "substrate": "GaSb", "face": "110", "method": "VASP. Each layer is strained to the substrate's lattice and relaxed in r²SCAN+rVV10. Its band edges are HSE06's, plus the shift that spin–orbit coupling gives the valence edge in r²SCAN. A superlattice of the two, relaxed in r²SCAN, lines them up. An alloy's conduction edge is the centre of its lowest unfolded valley. Its valence edge comes from the centre of its cell's three top levels, split again by the standard three-band formula, with its parents' calculated splitting under this strain and the cell's own strength of spin–orbit coupling.", "check_against_measurements": {"summary": "Against 14 measured junctions between families, the barrier for holes missed by 0.38 eV on average and by up to 0.75. Ten have germanium or its tin alloy as one side, six of them from one laboratory, and all ten steps came out too large in size. Only two join a III–V to a II–VI, and both came out about 0.2 eV too small. The other two, with silicon and copper chloride, came out 0.6 eV too small, and silicon-rich layers were left out of these rules after that was seen. Ten were measured on (001), where the offset depends on the interface's make-up, and all were calculated on (110). Barriers for electrons missed by 0.34 on average, their changes were no better than predicting none, and the gaps weren't scored.", "properties": {"barrier for holes": {"bar": "missed, with values 0.38 eV off on average against a bar of 0.34, though its error in a change is 0.17 where predicting no change has 0.49", "least_change_taken_as_resolved": "0.65 eV"}}, "failed": {"barrier for electrons": "an error in a change of 0.34 eV, against a bar of 0.17 and 0.33 for predicting no change"}}, "limits": "The atoms are at rest and the interfaces abrupt. Each layer is taken as coherent and uniform, whether or not it could be grown so. This method's gaps are mostly too small, by up to about 0.3 eV in cubic III–V compounds, 0.5 in cubic II–VI ones and 0.9 in ZnO, so it can close a narrow gap that is really open. Real interfaces between families mix and dope each other, which is left out. Against the centre of the top levels in cells of 256 atoms, in r²SCAN without spin–orbit coupling, an alloy's valence edge was mostly within 0.04 eV, but up to 0.12 too low in alloys of very unlike anions, whose highest, partly localised level lay up to 0.18 above it. The small cell also mixes the valleys, so the conduction edge can lie 0.3 eV above the cell's lowest level, and is then uncertain by about 0.1.", "definition": "A barrier is the step in energy that a carrier meets in passing from the first layer into the second, as the mean of the superlattice's two interfaces. For electrons it is the second layer's conduction edge less the first's, and for holes the first layer's valence edge less the second's.", "barriers_eV": {"HSE06": {"electrons": 1.278, "holes": -1.153}, "HSE06 with spin–orbit coupling": {"electrons": 1.278, "holes": -1.24}}, "alignment_as_calculated": "of type II, with electrons in the first layer and holes in the second, whose edges lie 0.15 eV apart (within the method's error of touching)", "first_layer": {"material": "Zn0.0625Cd0.9375Se", "cell": "one special quasirandom structure of 32 atoms", "unstrained_a_by_Vegards_law_A": 6.086, "mean_strain_in_plane_percent": 0.38, "strain_along_growth_axis_percent": -0.4, "mean_tensile_stress_in_plane_GPa": 0.3, "mean_bond_lengths_A": {"Cd–Se": 2.65, "Zn–Se": 2.482}, "band_gap_eV": {"HSE06": 1.502, "HSE06 with spin–orbit coupling": 1.394}, "HSE06_valleys_above_conduction_edge_eV": {"Γ": [0.0], "L": [1.8, 1.8, 1.85, 1.85], "X": [2.44, 2.44, 2.43], "Δ": [2.55, 2.55, 2.53]}, "splitting_of_top_two_valence_bands_from_its_parents_under_this_strain_eV": 0.023, "small_cells_own_highest_level_above_the_valence_edge_eV": 0.001, "structure_before_relaxing": {"cell_A": [[8.639, 0.0, 0.0], [0.0, 12.218, 0.0], [0.0, 0.0, 8.587]], "symbols": ["Zn", "Se", "Cd", "Se", "Cd", "Se", "Cd", "Se", "Cd", "Se", "Cd", "Se", "Cd", "Se", "Cd", "Se", "Cd", "Se", "Cd", "Se", "Cd", "Se", "Cd", "Se", "Cd", "Se", "Cd", "Se", "Cd", "Se", "Cd", "Se"], "positions_A": [[0.0, 0.0, 1.073], [0.0, 1.527, 3.22], [2.16, 3.054, 3.22], [2.16, 4.582, 1.073], [0.0, 0.0, 5.367], [0.0, 1.527, 7.514], [2.16, 3.054, 7.514], [2.16, 4.582, 5.367], [0.0, 6.109, 1.073], [0.0, 7.636, 3.22], [2.16, 9.164, 3.22], [2.16, 10.691, 1.073], [0.0, 6.109, 5.367], [0.0, 7.636, 7.514], [2.16, 9.164, 7.514], [2.16, 10.691, 5.367], [4.32, 0.0, 1.073], [4.32, 1.527, 3.22], [6.48, 3.054, 3.22], [6.48, 4.582, 1.073], [4.32, 0.0, 5.367], [4.32, 1.527, 7.514], [6.48, 3.054, 7.514], [6.48, 4.582, 5.367], [4.32, 6.109, 1.073], [4.32, 7.636, 3.22], [6.48, 9.164, 3.22], [6.48, 10.691, 1.073], [4.32, 6.109, 5.367], [4.32, 7.636, 7.514], [6.48, 9.164, 7.514], [6.48, 10.691, 5.367]]}, "structure_after_relaxing": {"cell_A": [[8.639, 0.0, 0.0], [0.0, 12.218, 0.0], [0.0, 0.0, 8.572]], "symbols": ["Zn", "Se", "Cd", "Se", "Cd", "Se", "Cd", "Se", "Cd", "Se", "Cd", "Se", "Cd", "Se", "Cd", "Se", "Cd", "Se", "Cd", "Se", "Cd", "Se", "Cd", "Se", "Cd", "Se", "Cd", "Se", "Cd", "Se", "Cd", "Se"], "positions_A": [[0.0, -0.002, 1.066], [0.0, 1.423, 3.097], [2.13, 3.011, 3.197], [2.16, 4.584, 1.073], [-0.0, 0.007, 5.355], [0.0, 1.425, 7.612], [2.131, 3.013, 7.519], [2.153, 4.551, 5.358], [-0.0, 6.104, 1.072], [-0.0, 7.644, 3.216], [2.141, 9.197, 3.184], [2.043, 10.804, 1.071], [-0.0, 6.094, 5.358], [-0.0, 7.643, 7.501], [2.142, 9.196, 7.531], [2.158, 10.699, 5.358], [4.32, -0.018, 1.072], [4.32, 1.528, 3.213], [6.51, 3.011, 3.197], [6.479, 4.584, 1.073], [4.32, -0.005, 5.359], [4.32, 1.529, 7.504], [6.509, 3.013, 7.519], [6.486, 4.551, 5.358], [4.32, 6.114, 1.072], [4.32, 7.677, 3.208], [6.498, 9.197, 3.184], [6.596, 10.804, 1.071], [4.32, 6.105, 5.358], [4.32, 7.676, 7.508], [6.498, 9.196, 7.531], [6.481, 10.699, 5.358]]}}, "second_layer": {"material": "AlSb", "cell": "four atoms", "unstrained_a_by_Vegards_law_A": 6.165, "mean_strain_in_plane_percent": -0.91, "strain_along_growth_axis_percent": 0.58, "mean_tensile_stress_in_plane_GPa": -1.1, "mean_bond_lengths_A": {"Al–Sb": 2.659}, "band_gap_eV": {"HSE06": 1.627, "HSE06 with spin–orbit coupling": 1.433}, "HSE06_valleys_above_conduction_edge_eV": {"X": [0.08, 0.08, -0.0], "Δ": [0.07, 0.07, 0.0], "L": [0.34, 0.34, 0.2, 0.2], "Γ": [0.64]}, "r2SCAN_splitting_of_top_two_valence_bands_eV": 0.077, "structure_before_relaxing": {"cell_A": [[4.32, 0.0, 0.0], [0.0, 6.109, 0.0], [0.0, 0.0, 4.383]], "symbols": ["Al", "Sb", "Al", "Sb"], "positions_A": [[0.0, 0.0, 1.096], [0.0, 1.527, 3.287], [2.16, 3.054, 3.287], [2.16, 4.582, 1.096]]}, "structure_after_relaxing": {"cell_A": [[4.32, 0.0, 0.0], [0.0, 6.109, 0.0], [0.0, 0.0, 4.385]], "symbols": ["Al", "Sb", "Al", "Sb"], "positions_A": [[-0.0, 0.007, 1.096], [0.0, 1.52, 3.288], [2.16, 3.062, 3.288], [2.16, 4.575, 1.096]]}}, "superlattice_before_relaxing": {"cell_A": [[8.639, 0.0, 0.0], [0.0, 12.218, 0.0], [0.0, 0.0, 34.683]], "symbols": ["Zn", "Se", "Cd", "Se", "Cd", "Se", "Cd", "Se", "Cd", "Se", "Cd", "Se", "Cd", "Se", "Cd", "Se", "Cd", "Se", "Cd", "Se", "Cd", "Se", "Cd", "Se", "Cd", "Se", "Cd", "Se", "Cd", "Se", "Cd", "Se", "Zn", "Se", "Cd", "Se", "Cd", "Se", "Cd", "Se", "Cd", "Se", "Cd", "Se", "Cd", "Se", "Cd", "Se", "Cd", "Se", "Cd", "Se", "Cd", "Se", "Cd", "Se", "Cd", "Se", "Cd", "Se", "Cd", "Se", "Cd", "Se", "Al", "Sb", "Al", "Sb", "Al", "Sb", "Al", "Sb", "Al", "Sb", "Al", "Sb", "Al", "Sb", "Al", "Sb", "Al", "Sb", "Al", "Sb", "Al", "Sb", "Al", "Sb", "Al", "Sb", "Al", "Sb", "Al", "Sb", "Al", "Sb", "Al", "Sb", "Al", "Sb", "Al", "Sb", "Al", "Sb", "Al", "Sb", "Al", "Sb", "Al", "Sb", "Al", "Sb", "Al", "Sb", "Al", "Sb", "Al", "Sb", "Al", "Sb", "Al", "Sb", "Al", "Sb", "Al", "Sb", "Al", "Sb"], "positions_A": [[0.0, 12.216, 1.066], [0.0, 1.423, 3.097], [2.13, 3.011, 3.197], [2.16, 4.584, 1.073], [8.639, 0.007, 5.355], [0.0, 1.425, 7.612], [2.131, 3.013, 7.519], [2.153, 4.551, 5.358], [8.639, 6.104, 1.072], [8.639, 7.644, 3.216], [2.141, 9.197, 3.184], [2.043, 10.804, 1.071], [8.639, 6.094, 5.358], [8.639, 7.643, 7.501], [2.142, 9.196, 7.531], [2.158, 10.699, 5.358], [4.32, 12.2, 1.072], [4.32, 1.528, 3.213], [6.51, 3.011, 3.197], [6.479, 4.584, 1.073], [4.32, 12.213, 5.359], [4.32, 1.529, 7.504], [6.509, 3.013, 7.519], [6.486, 4.551, 5.358], [4.32, 6.114, 1.072], [4.32, 7.677, 3.208], [6.498, 9.197, 3.184], [6.596, 10.804, 1.071], [4.32, 6.105, 5.358], [4.32, 7.676, 7.508], [6.498, 9.196, 7.531], [6.481, 10.699, 5.358], [0.0, 12.216, 9.638], [0.0, 1.423, 11.669], [2.13, 3.011, 11.769], [2.16, 4.584, 9.645], [8.639, 0.007, 13.927], [0.0, 1.425, 16.184], [2.131, 3.013, 16.092], [2.153, 4.551, 13.93], [8.639, 6.104, 9.645], [8.639, 7.644, 11.788], [2.141, 9.197, 11.757], [2.043, 10.804, 9.644], [8.639, 6.094, 13.931], [8.639, 7.643, 16.073], [2.142, 9.196, 16.104], [2.158, 10.699, 13.93], [4.32, 12.2, 9.644], [4.32, 1.528, 11.786], [6.51, 3.011, 11.769], [6.479, 4.584, 9.645], [4.32, 12.213, 13.931], [4.32, 1.529, 16.076], [6.509, 3.013, 16.092], [6.486, 4.551, 13.93], [4.32, 6.114, 9.645], [4.32, 7.677, 11.781], [6.498, 9.197, 11.757], [6.596, 10.804, 9.644], [4.32, 6.105, 13.93], [4.32, 7.676, 16.08], [6.498, 9.196, 16.104], [6.481, 10.699, 13.93], [0.0, 0.007, 18.241], [0.0, 1.52, 20.433], [2.16, 3.062, 20.433], [2.16, 4.575, 18.241], [0.0, 0.007, 22.625], [0.0, 1.52, 24.818], [2.16, 3.062, 24.818], [2.16, 4.575, 22.625], [0.0, 0.007, 27.01], [0.0, 1.52, 29.202], [2.16, 3.062, 29.202], [2.16, 4.575, 27.01], [0.0, 0.007, 31.395], [0.0, 1.52, 33.587], [2.16, 3.062, 33.587], [2.16, 4.575, 31.395], [0.0, 6.116, 18.241], [0.0, 7.629, 20.433], [2.16, 9.171, 20.433], [2.16, 10.684, 18.241], [0.0, 6.116, 22.625], [0.0, 7.629, 24.818], [2.16, 9.171, 24.818], [2.16, 10.684, 22.625], [0.0, 6.116, 27.01], [0.0, 7.629, 29.202], [2.16, 9.171, 29.202], [2.16, 10.684, 27.01], [0.0, 6.116, 31.395], [0.0, 7.629, 33.587], [2.16, 9.171, 33.587], [2.16, 10.684, 31.395], [4.32, 0.007, 18.241], [4.32, 1.52, 20.433], [6.48, 3.062, 20.433], [6.48, 4.575, 18.241], [4.32, 0.007, 22.625], [4.32, 1.52, 24.818], [6.48, 3.062, 24.818], [6.48, 4.575, 22.625], [4.32, 0.007, 27.01], [4.32, 1.52, 29.202], [6.48, 3.062, 29.202], [6.48, 4.575, 27.01], [4.32, 0.007, 31.395], [4.32, 1.52, 33.587], [6.48, 3.062, 33.587], [6.48, 4.575, 31.395], [4.32, 6.116, 18.241], [4.32, 7.629, 20.433], [6.48, 9.171, 20.433], [6.48, 10.684, 18.241], [4.32, 6.116, 22.625], [4.32, 7.629, 24.818], [6.48, 9.171, 24.818], [6.48, 10.684, 22.625], [4.32, 6.116, 27.01], [4.32, 7.629, 29.202], [6.48, 9.171, 29.202], [6.48, 10.684, 27.01], [4.32, 6.116, 31.395], [4.32, 7.629, 33.587], [6.48, 9.171, 33.587], [6.48, 10.684, 31.395]]}, "superlattice_after_relaxing": {"cell_A": [[8.639, 0.0, 0.0], [0.0, 12.218, 0.0], [0.0, 0.0, 34.683]], "symbols": ["Zn", "Se", "Cd", "Se", "Cd", "Se", "Cd", "Se", "Cd", "Se", "Cd", "Se", "Cd", "Se", "Cd", "Se", "Cd", "Se", "Cd", "Se", "Cd", "Se", "Cd", "Se", "Cd", "Se", "Cd", "Se", "Cd", "Se", "Cd", "Se", "Zn", "Se", "Cd", "Se", "Cd", "Se", "Cd", "Se", "Cd", "Se", "Cd", "Se", "Cd", "Se", "Cd", "Se", "Cd", "Se", "Cd", "Se", "Cd", "Se", "Cd", "Se", "Cd", "Se", "Cd", "Se", "Cd", "Se", "Cd", "Se", "Al", "Sb", "Al", "Sb", "Al", "Sb", "Al", "Sb", "Al", "Sb", "Al", "Sb", "Al", "Sb", "Al", "Sb", "Al", "Sb", "Al", "Sb", "Al", "Sb", "Al", "Sb", "Al", "Sb", "Al", "Sb", "Al", "Sb", "Al", "Sb", "Al", "Sb", "Al", "Sb", "Al", "Sb", "Al", "Sb", "Al", "Sb", "Al", "Sb", "Al", "Sb", "Al", "Sb", "Al", "Sb", "Al", "Sb", "Al", "Sb", "Al", "Sb", "Al", "Sb", "Al", "Sb", "Al", "Sb", "Al", "Sb"], "positions_A": [[0.0, 12.14, 0.971], [-0.0, 1.209, 3.103], [2.134, 2.787, 3.14], [2.16, 4.43, 1.017], [8.639, -0.207, 5.361], [0.0, 1.219, 7.606], [2.133, 2.81, 7.48], [2.153, 4.335, 5.304], [8.639, 6.043, 0.935], [8.639, 7.425, 3.208], [2.144, 8.969, 3.12], [2.049, 10.643, 1.005], [8.639, 5.885, 5.361], [8.639, 7.428, 7.508], [2.141, 8.989, 7.488], [2.157, 10.479, 5.3], [4.32, 12.145, 0.932], [4.32, 1.304, 3.208], [6.505, 2.787, 3.14], [6.479, 4.43, 1.017], [4.32, 11.998, 5.364], [4.32, 1.314, 7.51], [6.506, 2.81, 7.48], [6.487, 4.335, 5.304], [4.32, 6.047, 0.951], [4.32, 7.455, 3.214], [6.495, 8.969, 3.12], [6.591, 10.643, 1.005], [4.32, 5.891, 5.363], [4.32, 7.465, 7.508], [6.498, 8.99, 7.488], [6.482, 10.479, 5.3], [0.0, 12.004, 9.63], [0.0, 1.204, 11.664], [2.133, 2.793, 11.738], [2.162, 4.373, 9.618], [8.639, -0.223, 13.92], [-0.0, 1.374, 16.1], [2.157, 2.997, 16.196], [2.156, 4.344, 13.892], [8.639, 5.901, 9.67], [8.639, 7.434, 11.828], [2.139, 8.995, 11.733], [2.045, 10.59, 9.613], [8.639, 5.873, 13.976], [8.639, 7.475, 16.134], [2.163, 9.086, 16.202], [2.158, 10.473, 13.928], [4.32, 11.996, 9.668], [4.32, 1.301, 11.834], [6.506, 2.793, 11.738], [6.478, 4.373, 9.618], [4.32, 11.987, 13.994], [4.32, 1.383, 16.14], [6.483, 2.997, 16.195], [6.483, 4.344, 13.892], [4.32, 5.913, 9.656], [4.32, 7.476, 11.797], [6.501, 8.995, 11.733], [6.595, 10.59, 9.613], [4.32, 5.877, 13.928], [4.32, 7.462, 16.112], [6.476, 9.086, 16.202], [6.481, 10.473, 13.928], [-0.0, 0.155, 18.214], [-0.0, 1.712, 20.397], [2.159, 3.257, 20.489], [2.16, 4.751, 18.309], [-0.0, 0.204, 22.608], [-0.0, 1.711, 24.814], [2.159, 3.255, 24.858], [2.159, 4.771, 22.672], [-0.0, 0.206, 27.017], [-0.0, 1.731, 29.206], [2.163, 3.269, 29.248], [2.16, 4.772, 27.045], [-0.0, 0.212, 31.388], [-0.0, 1.602, 33.649], [2.135, 3.173, 33.62], [2.156, 4.764, 31.464], [-0.0, 6.262, 18.241], [-0.0, 7.827, 20.409], [2.159, 9.371, 20.487], [2.16, 10.86, 18.301], [-0.0, 6.312, 22.608], [-0.0, 7.828, 24.802], [2.159, 9.369, 24.857], [2.16, 10.882, 22.67], [-0.0, 6.311, 26.988], [-0.0, 7.821, 29.173], [2.163, 9.356, 29.239], [2.16, 10.879, 27.049], [-0.0, 6.312, 31.356], [0.0, 7.817, 33.525], [2.136, 9.36, 33.613], [2.158, 10.885, 31.424], [4.32, 0.156, 18.238], [4.32, 1.715, 20.41], [6.48, 3.257, 20.489], [6.48, 4.751, 18.309], [4.32, 0.203, 22.608], [4.32, 1.716, 24.804], [6.481, 3.255, 24.858], [6.48, 4.771, 22.672], [4.32, 0.203, 26.993], [4.32, 1.725, 29.172], [6.476, 3.269, 29.248], [6.48, 4.772, 27.045], [4.32, 0.205, 31.346], [4.32, 1.698, 33.521], [6.504, 3.173, 33.62], [6.484, 4.764, 31.464], [4.32, 6.263, 18.231], [4.32, 7.827, 20.404], [6.48, 9.371, 20.487], [6.479, 10.86, 18.301], [4.32, 6.313, 22.609], [4.32, 7.828, 24.81], [6.48, 9.369, 24.857], [6.48, 10.882, 22.67], [4.32, 6.312, 27.0], [4.32, 7.808, 29.201], [6.476, 9.356, 29.239], [6.479, 10.879, 27.049], [4.32, 6.321, 31.412], [4.32, 7.865, 33.572], [6.504, 9.36, 33.613], [6.482, 10.885, 31.424]]}, "run_times": ["r²SCAN+rVV10 relaxation of a strained layer in VASP, 2 runs (4 to 32 atoms): 119 to 1,728 s each on 16 vCPUs (Intel Xeon).", "r²SCAN and HSE06 levels of a strained layer in VASP, 2 runs (4 to 32 atoms): 63 to 1,865 s each on 16 vCPUs (AMD EPYC, Intel Xeon).", "r²SCAN levels of a strained layer, without and with spin–orbit coupling, in VASP, 2 runs (4 to 32 atoms): 42 to 538 s each on 16 vCPUs (AMD EPYC, Intel Xeon).", "r²SCAN relaxation of the superlattice in VASP (128 atoms): 1,807 s on 60 vCPUs (Intel Xeon)."]}